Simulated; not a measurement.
{"formula": "LiIO3", "space_group": "P6_3", "property": "Pockels effect", "method": {"name": "r²SCAN perturbation theory for χ⁽²⁾, the Raman tensors, the Born charges and the vibrations at Γ, in a clamped cell at 0 K and at low optical frequency", "program": "The DFT code, with our own scripts for combining those by Veithen, Gonze and Ghosez's formula", "known_error": "In our tests on ten bulk crystals with gaps over 1.5 eV in r²SCAN, a main entry was typically 16% from the measured one and 0.6 to 1.3 times it, but three or four times off against films of AlN and GaN, and other entries were rougher."}, "notes": ["r is in Voigt's notation, with x along a and z along c. Symmetry gives the entries that aren't listed, and all change sign in the inverted crystal.", "Each largest value is over all polarisations of the light and directions of the field. The field's sense, which isn't given, is the one that makes r positive, and its parts' signs follow that.", "A field E changes the refractive index n by −n³rE/2.", "The values leave out spin–orbit coupling.", "The remaining notes are on the crystal's structure and ground state.", "The gap in r²SCAN is typically 20 to 30% too narrow, by our tests."], "values": {"largest_r_pm_per_V": 8.3, "largest_n3r_pm_per_V": 49.5, "largest_n3r_over_the_permittivity_along_the_field_pm_per_V": 7.31, "of_the_largest_r": {"light_polarised": "at θ = 34° from z, at any φ", "field": "at θ = 35° from z and at the light's φ plus 9°", "electrons_part_pm_per_V": 3.33, "ions_part_pm_per_V": 4.97, "clamped_permittivity_along_the_field": 6.9, "vibrations_that_give_most": [{"frequency_cm-1": 360, "part_pm_per_V": 2.56, "kinetic_energy": "74% on O, 14% on Li and 13% on I"}, {"frequency_cm-1": 327, "part_pm_per_V": 1.44, "kinetic_energy": "86% on O"}, {"frequency_cm-1": 790, "part_pm_per_V": 1.0, "kinetic_energy": "94% on O"}]}, "of_the_largest_n3r": {"light_polarised": "at θ = 43° from z, at any φ", "field": "at θ = 39° from z and at the light's φ plus 9°", "refractive_index": 1.823, "r_pm_per_V": 8.17, "electrons_part_pm_per_V": 3.34, "ions_part_pm_per_V": 4.83, "vibrations_that_give_most": [{"frequency_cm-1": 360, "part_pm_per_V": 2.12, "kinetic_energy": "74% on O, 14% on Li and 13% on I"}, {"frequency_cm-1": 327, "part_pm_per_V": 1.69, "kinetic_energy": "86% on O"}]}, "of_the_largest_n3r_over_the_permittivity": {"light_polarised": "at θ = 39° from z, at any φ", "field": "at θ = 24° from z and at the light's φ plus 9°", "refractive_index": 1.814, "r_pm_per_V": 8.05, "electrons_part_pm_per_V": 3.21, "ions_part_pm_per_V": 4.84, "clamped_permittivity_along_the_field": 6.58, "vibrations_that_give_most": [{"frequency_cm-1": 360, "part_pm_per_V": 2.65, "kinetic_energy": "74% on O, 14% on Li and 13% on I"}, {"frequency_cm-1": 790, "part_pm_per_V": 1.11, "kinetic_energy": "94% on O"}]}, "r_pm_per_V": {"r33": 7.69, "r51": 5.07, "r13": 4.82, "r41": -0.82}, "electrons_parts_pm_per_V": {"r33": 2.83, "r51": 2.32, "r13": 2.01, "r41": 0.0}, "ions_parts_pm_per_V": {"r33": 4.86, "r51": 2.75, "r13": 2.81, "r41": -0.82}, "refractive_indices_for_light_polarised": {"across c": 1.897, "along c": 1.766}}, "measured": ["The measured refractive index is 1.719, for light of 1,060 nm polarised along c (quoted by Nie, arXiv:0704.2323, 2007).", "The measured refractive index is 1.86, for light of 1,060 nm polarised in the basal plane (quoted by Nie, arXiv:0704.2323, 2007).", "An index that is measured with visible or near-infrared light lies above its long-wavelength limit, and the more so the nearer the light is to the gap.", "Measured: refractive index 1.8713 (hexagonal, at 750 nm, in the basal plane).", "Measured: refractive index 1.7101 (at 1529.6 nm, along c, 298 K).", "Measured: refractive index 1.8815 (at 632.8 nm, in the basal plane, 298 K).", "Measured: refractive index 1.72 (single crystal, along c).", "Measured: refractive index 1.901 (at 530 nm, in the basal plane)."], "structure": {"cell": {"a": 5.477, "c": 5.142}, "sites": [["Li", "2a", 0, 0, 0], ["I", "2b", "1/3", "2/3", 0.0716], ["O", "6c", 0.0956, 0.7551, 0.2376]], "relaxed_in": "r²SCAN", "starting_structure": "a measured one from the Crystallography Open Database"}, "ground_state": {"method": "r²SCAN", "program": "dft", "energy_above_hull_meV_per_atom": 0, "magnetic_order": "none"}, "notes_on_the_results": {"notes": ["The electrons' response keeps r²SCAN's own gap, which is about 4.3 eV on its k-mesh, though a mesh can miss the band edges. The cell is clamped, as above its acoustic resonances, so the part that a piezoelectric strain adds is left out."]}, "run_times": {"this_property": ["r²SCAN DFPT Raman tensors and χ⁽²⁾ with their ground state (10 atoms, 3×3×3 k-mesh, 4×4×4 k-mesh for the density and further k-points of its own for the field's response): 22 s on 16 vCPUs (AMD EPYC).", "r²SCAN DFPT Γ-point phonons, permittivity and Born charges with their ground state (10 atoms, 5×5×5 k-mesh, further k-points of its own for the field's response): 15 s on 16 vCPUs (AMD EPYC).", "Together these used 9.9 vCPU-minutes."]}}